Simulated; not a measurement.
{"formula": "Ba6Sr3Zn", "space_group": "P2_1/m", "property": "magnetic ground state among collinear orders", "method": {"name": "r²SCAN", "program": "dft", "known_error": "On metals with no moment on V to Ni or in an f shell in our tests, it told rightly whether a magnet has a net moment or is an antiferromagnet in 4 of 7, gave moments to 7 of 18 that have no magnetic order, and made weak magnets' moments several times too large. Its competing phases and elements may have used any of our builds. Put on one zero, their energies agreed within 0.13 meV per atom in nine of ten, but about one magnetic run in fifty ended in another state."}, "notes": ["The moments are spins alone, and a site's is that within a sphere whose radius is about 0.4 of its atom's shortest bond.", "A label such as Ba1 counts that element's sites, in the structure's order.", "r²SCAN can give a metal moments that are too large, or that the real one lacks, and can choose the wrong order."], "caution": "Some of these results are doubtful; see the notes after them.", "structure": {"cell": {"a": 15.656, "b": 4.388, "c": 17.454, "beta": 107.15}, "sites": [["Ba", "2e", 0.0991, 0.25, 0.3264], ["Ba", "2e", 0.2067, 0.25, 0.1103], ["Ba", "2e", 0.3551, 0.25, 0.7354], ["Ba", "2e", 0.6172, 0.25, 0.7027], ["Ba", "2e", 0.7591, 0.25, 0.1184], ["Ba", "2e", 0.8717, 0.25, 0.4163], ["Sr", "2e", 0.0216, 0.25, 0.8929], ["Sr", "2e", 0.3703, 0.25, 0.5043], ["Sr", "2e", 0.4508, 0.25, 0.0803], ["Zn", "2e", 0.1069, 0.25, 0.7336]], "relaxed_in": "r²SCAN", "starting_structure": "a calculated one from the Alexandria database"}, "values": {"magnetic_order": "antiferromagnetic", "kind_of_order_is_decided_in_this_method": true, "net_moment_μB_per_formula_unit": 0.0, "site_moments_μB": {"Ba1": [0.04, -0.04], "Ba2": [0.12, -0.12], "Ba3": [0.07, -0.07], "Ba4": [0.14, -0.14], "Ba5": [0.06, -0.06], "Ba6": [0.06, -0.06], "Zn": [0.04, -0.04]}}, "ground_state": {"method": "r²SCAN", "program": "dft", "energy_above_hull_meV_per_atom": 65}, "notes_on_the_results": {"notes": ["By their coarse meshes of k-points, the list's energies can be several meV off.", "Started from a learned potential's guess instead, DFT relaxes the crystal into another form, with space group P2_1/m and 59.09 Å³ per atom, which is 23 meV per atom lower, and which the energy above the hull doesn't count. That form is antiferromagnetic, with moments of up to 0.06 μB within atomic spheres.", "Spins are parallel out to 10.79 Å, and opposed in all of the Ba2–Ba4 pairs at 10.90 Å and in all of the Ba2–Ba2 pairs at 11.17 Å. The spins form (1 0 −1) layers 2.4 to 10.8 Å apart, two up and two down.", "This is the lowest state found from 20 collinear starts. The list's distances and energies, per magnetic atom, are from rougher runs with fewer k-points, on the structure relaxed from parallel spins. With the two compared states relaxed and with the full k-points, this state lies 40 meV per magnetic atom below parallel spins. Most of the moment lies outside the spheres of the atoms that count as magnetic, so these energies aren't couplings between those atoms' spins. The list leaves out further states, from −12.4 up. The atoms that count as magnetic here are 1/3 of the Ba."]}}